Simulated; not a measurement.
{"formula": "MgBeS2", "space_group": "Cm", "property": "Raman spectrum", "method": {"name": "harmonic modes at Γ, from force constants, Born charges and Raman tensors by perturbation theory in r²SCAN, with Placzek's formula for a powder's areas at 532 nm and 300 K, off resonance", "program": "The DFT code, with our own scripts for the modes, their symmetries and their areas", "known_error": "In our tests on 40 insulators, half of 110 measured Raman lines were met within 1.4%, and nine in ten within 7%; the line of largest area was the one that is measured strongest in 8 of 10 crystals (whose spectra we took from memory), and no efficiency was set against a measured one."}, "notes": ["Strongest means of largest area. Widths aren't calculated, and a narrow line may stand taller.", "Only a few kinds of bond are examined in naming a mode's motion, so it may also stretch others.", "Stability away from Γ wasn't calculated.", "The remaining notes are on the crystal's structure and ground state.", "The gap in r²SCAN is typically 20 to 30% too narrow, by our tests."], "caution": "Some of these results are doubtful; see the notes after them.", "structure": {"cell": {"a": 12.232, "b": 3.672, "c": 6.567, "beta": 99.01}, "sites": [["Mg", "2a", 0, 0, 0], ["Mg", "2a", 0.2405, 0, 0.7218], ["Be", "2a", 0.4886, 0, 0.478], ["Be", "2a", 0.7478, 0, 0.2447], ["S", "2a", 0.2009, 0, 0.0758], ["S", "2a", 0.4408, 0, 0.772], ["S", "2a", 0.6644, 0, 0.5063], ["S", "2a", 0.9237, 0, 0.3229]], "relaxed_in": "r²SCAN", "starting_structure": "a calculated one from the Alexandria database"}, "values": {"lines_allowed_by_symmetry": 21, "strongest_line_cm-1": 299, "strongest_line_percent_of_area": 28, "strongest_line_efficiency_1e-9_per_cm_per_sr": 39, "total_efficiency_1e-9_per_cm_per_sr": 140, "lines": [{"frequency_cm-1": 94, "symmetry": "A″", "area_percent_of_strongest": 1, "kinetic_energy_and_motion": "S 55%, Mg 43%"}, {"frequency_cm-1": 117, "symmetry": "A′", "area_percent_of_strongest": 5, "kinetic_energy_and_motion": "S 62%, Mg 32%"}, {"frequency_cm-1": 151, "symmetry": "A″", "area_percent_of_strongest": 4, "kinetic_energy_and_motion": "S 65%, Mg 26%"}, {"frequency_cm-1": 180, "symmetry": "A″", "area_percent_of_strongest": "<1", "kinetic_energy_and_motion": "S 78%, Be 18%"}, {"frequency_cm-1": 192, "symmetry": "A′", "area_percent_of_strongest": 4, "kinetic_energy_and_motion": "S 57%, Mg 38%"}, {"frequency_cm-1": 207, "symmetry": "A′", "area_percent_of_strongest": 7, "kinetic_energy_and_motion": "S 63%, Mg 25%"}, {"frequency_cm-1": 290, "symmetry": "A′", "area_percent_of_strongest": 79, "kinetic_energy_and_motion": "S 73%, Mg 25%"}, {"frequency_cm-1": 299, "symmetry": "A′", "area_percent_of_strongest": 100, "kinetic_energy_and_motion": "S 83%"}, {"frequency_cm-1": 328, "symmetry": "A′", "area_percent_of_strongest": 10, "kinetic_energy_and_motion": "S 89%"}, {"frequency_cm-1": 349, "symmetry": "A″", "area_percent_of_strongest": 7, "kinetic_energy_and_motion": "Mg 52%, S 47%"}, {"frequency_cm-1": 352, "symmetry": "A″", "area_percent_of_strongest": 9, "kinetic_energy_and_motion": "S 50%, Mg 48%"}, {"frequency_cm-1": 356, "symmetry": "A′", "area_percent_of_strongest": 9, "kinetic_energy_and_motion": "S 64%, Mg 36%"}, {"frequency_cm-1": 362, "symmetry": "A′", "area_percent_of_strongest": 11, "kinetic_energy_and_motion": "Mg 54%, S 46%"}, {"frequency_cm-1": 381, "symmetry": "A′", "area_percent_of_strongest": 6, "kinetic_energy_and_motion": "Mg 56%, S 43%"}, {"frequency_cm-1": 382, "symmetry": "A′", "area_percent_of_strongest": 19, "kinetic_energy_and_motion": "Mg 55%, S 44%"}, {"frequency_cm-1": 404, "symmetry": "A″", "area_percent_of_strongest": 8, "kinetic_energy_and_motion": "Be 79%, S 20%; stretches Be–S"}, {"frequency_cm-1": 422, "symmetry": "A″", "area_percent_of_strongest": 28, "kinetic_energy_and_motion": "Be 80%, S 19%; stretches Be–S"}, {"frequency_cm-1": 488, "symmetry": "A′", "area_percent_of_strongest": 12, "kinetic_energy_and_motion": "Be 81%, S 19%; stretches Be–S"}, {"frequency_cm-1": 524, "symmetry": "A′", "area_percent_of_strongest": 8, "kinetic_energy_and_motion": "Be 88%; stretches Be–S"}, {"frequency_cm-1": 541, "symmetry": "A′", "area_percent_of_strongest": 10, "kinetic_energy_and_motion": "Be 90%; stretches Be–S"}, {"frequency_cm-1": 550, "symmetry": "A′", "area_percent_of_strongest": 16, "kinetic_energy_and_motion": "Be 91%; stretches Be–S"}], "optical_modes_by_where_symmetry_allows_them": {"Raman and infrared": "14A′ + 7A″"}, "mean_electronic_permittivity": 4.35}, "ground_state": {"method": "r²SCAN", "program": "dft", "energy_above_hull_meV_per_atom": 82, "magnetic_order": "none"}, "notes_on_the_results": {"notes": ["The line at 290 cm⁻¹ is 79% as strong as the strongest, so the calculation's error could make them change places.", "In the vibration at 299 cm⁻¹, with the largest move of an atom taken as 0.1 Å, the first-order changes of length include −0.01 to +0.07 Å for Be–S (2.10 to 2.19 Å long, and changing most at 2.13) and −0.13 to 0.00 Å for Mg–S (2.41 to 2.45 Å long, and changing most at 2.43).", "For the three strongest lines, the sites with at least 15% of the kinetic energy are: S2 (31%) and S4 (26%) in the A′ line at 299 cm⁻¹; S3 (36%), Mg2 (20%) and S1 (16%) in the A′ line at 290 cm⁻¹; Be2 (63%) and Be1 (16%) in the A″ line at 422 cm⁻¹. An element's sites are numbered in the structure's order.", "Polar modes are given at their transverse frequencies, with only the Raman area that is scattered within about 15 cm⁻¹ of those. Their longitudinal and oblique waves scatter at other frequencies, up to 601 cm⁻¹, and are left out of the lines, the total and the shares."]}, "run_times": {"this_property": ["r²SCAN DFPT Γ-point phonons, permittivity and Born charges with their ground state (8 atoms, 72 k-points, further k-points of its own for the field's response): 17 s on 16 vCPUs (AMD EPYC).", "r²SCAN DFPT Raman tensors and χ⁽²⁾ with their ground state (8 atoms, 75 k-points, 196-point k-mesh for the density and further k-points of its own for the field's response): 38 s on 16 vCPUs (AMD EPYC).", "Together these used 15 vCPU-minutes."]}}